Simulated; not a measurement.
{"formula": "NiSbTe", "space_group": "Pmn2_1", "property": "Bader charges", "method": {"name": "r²SCAN, with Bader's analysis of the density", "program": "our DFT code", "known_error": "In our tests on over 100 crystals, our DFT code's and VASP's mean charges of an element differed by 0.01 e in the median, and by about 0.3 e at most, in perchlorates, where our DFT code's match a calculation with all the electrons."}, "notes": ["A Bader charge is not an oxidation state: in a salt it's usually smaller, and in an alloy it also counts how the atoms share the space.", "Our own script averages the atoms' charges, and gives any maximum of the density on a bond between two like atoms of a non-metal or metalloid to those atoms.", "Electrons between the atoms, as in an electride, count as an atom's unless the density has a maximum there.", "The values leave out spin–orbit coupling."], "structure": {"cell": {"a": 3.943, "b": 5.297, "c": 6.327}, "sites": [["Ni", "2a", 0, 0.2482, 0], ["Sb", "2a", 0, 0.0239, 0.3614], ["Te", "2a", 0, 0.4684, 0.6355]], "relaxed_in": "r²SCAN", "starting_structure": "a calculated one from the Alexandria database"}, "values": {"mean_charges_e": {"Ni": -0.08, "Sb": 0.28, "Te": -0.2}, "mean_basin_volumes_Å3": {"Ni": 13.5, "Sb": 24.9, "Te": 27.6}}, "ground_state": {"method": "r²SCAN", "program": "our DFT code", "energy_above_hull_meV_per_atom": 23, "magnetic_order": "none"}, "run_times": {"this_property": ["Our DFT code, r²SCAN single point with Bader charges (6 atoms, 672 k-points): 45 s on 4 vCPUs (AMD EPYC)."]}}